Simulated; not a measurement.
{"formula": "CsK2RhO4", "space_group": "I-42m", "property": "refractive index and optical absorption", "method": {"name": "r²SCAN by independent particles, moved to HSE06's gap, without excitons, local fields, phonons or spin–orbit coupling", "program": "dft"}, "notes": ["If this gap lies between the filled and the empty d levels of Rh, excitations within that shell can absorb light far below it.", "The onsets share the error of HSE06's gap. In our tests on 13 compounds of Ru, Rh or Os without moments, to which it gave under 2.3 eV, HSE06's gap was always wider than the measured one, by 0.35 eV on average.", "Coordinates of k are in the reciprocal axes of the conventional cell.", "The remaining notes are on the crystal's structure and ground state.", "In our tests on compounds of Rh, Ir, Pd, Pt or Au with oxygen or a halogen, the gap in r²SCAN was typically 30 to 50% narrower than HSE06's, which may itself be too wide."], "caution": "Some of these results are doubtful; see the notes after them.", "values": {"refractive_index_at_long_wavelengths": 1.85, "electronic_permittivity": 3.43, "refractive_index_at_589_nm": 1.98, "refractive_index_at_589_nm_by_polarisation": {"across c": 2.03, "along c": 1.87}, "birefringence_at_long_wavelengths": 0.079, "birefringence_at_589_nm": 0.155, "abbe_number": null, "onset_of_direct_absorption_at_1_per_μm_eV": 2.57, "onset_above_band_gap_eV": 0.04, "onset_of_direct_absorption_at_10_per_μm_eV": 2.61, "direct_absorption_at_589_nm_per_μm": 0, "efficiency_of_an_ideal_solar_cell_0.5_μm_thick_by_direct_absorption_percent": 10.2}, "structure": {"cell": {"a": 6.554, "c": 7.765}, "sites": [["Cs", "2a", 0, 0, 0], ["K", "4d", 0, 0.5, 0.25], ["Rh", "2b", 0, 0, 0.5], ["O", "8i", 0.1678, 0.1678, 0.3735]], "relaxed_in": "r²SCAN", "starting_structure": "a calculated one from the Alexandria database"}, "ground_state": {"method": "r²SCAN", "program": "dft", "energy_above_hull_meV_per_atom": 64, "magnetic_order": "none"}, "notes_on_the_results": {"notes": ["The shift to HSE06's gap, of 1.41 eV, is probably set by d or f levels. It would then be false for the other transitions, and this spectrum far from the real one.", "Every transition is moved up by 1.41 eV, which makes the least direct gap 2.57 eV, as in HSE06. The band gap in HSE06 is 2.53 eV, and without phonons nothing is absorbed between the two.", "The transition across r²SCAN's least direct gap, at the zone-boundary point k = (0.5, 0.5, 0), is weak: its Kane energy 2|p|²/m is 0.02 eV, as a mean over polarisations (0.04 across c and 0.00 along c). No transition at that point up to 3.0 eV higher has a mean Kane energy of 1 eV. But absorption is strong just above that gap, so the transition across the least direct gap doesn't describe the edge.", "The polarisations' onsets lie close together: their spread, from where one reaches 1 per μm to where all do, is 0.05 eV.", "Up to 10 eV, the mean ε₂, smoothed by 0.1 eV, has 8 peaks, of which the lowest in energy and the most prominent are 2.2 at 2.7 eV, 4.8 at 6.0 eV, 6.9 at 7.0 eV and 4.6 at 8.5 eV.", "The mean index rises by 0.4214 from 656 to 486 nm, for an Abbe number of 2.3, which doesn't count, since the crystal absorbs at or near those wavelengths.", "Sunlight (AM1.5G) offers 5.8 mA/cm² above the band gap of 2.53 eV, of which a film 500 nm thick on a mirror, with no reflection at its front, absorbs 5.0. With only the radiative loss of a perfect absorber with that gap, a film's efficiency would be 10.2%. That is as uncertain as the absorption near the edge.", "The shift exceeds the gap that it corrects, so the strength of the absorption near the edge is uncertain."], "on_the_method": {"known_error": "In our test on pyrite, in which so large a shift was set by d levels, this method put the edge of absorption over 1 eV too high."}}, "run_times": {"this_property": ["HSE06 single point with band energies (8 atoms, 5×5×5 k-mesh, bands at 6 k-points): 33 s on 16 vCPUs (Intel Xeon).", "r²SCAN single point with independent-particle optics (8 atoms, 5×5×5 k-mesh, 72 bands, k·p interpolation between the k-points): 34 s on 4 vCPUs (Intel Xeon).", "r²SCAN single point with independent-particle optics (8 atoms, 5×5×5 k-mesh, 1 k-point for the optics, 17 empty bands): 6 s on 4 vCPUs (Intel Xeon).", "Together these used 11 vCPU-minutes."]}}